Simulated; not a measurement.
{"formula": "Sn4P3", "space_group": "R-3m", "property": "electron–phonon coupling and superconductivity", "method": {"name": "Harmonic phonons and their coupling to the electrons by linear response in PBEsol, with spin–orbit coupling, and then the isotropic Eliashberg equations, with an assumed μ* of 0.13, the conventional value (arXiv:cond-mat/9604124), which we take at the phonons' root mean square energy", "program": "dft", "known_error": "In our tests on 11 heavy superconductors it gave 0.4 to 3.4 times the measured transition temperatures, and typically 0.8 times."}, "notes": ["The mesh of phonons stands for a supercell 15 Å wide. The electrons' smearing of 0.4 eV, with which the phonons were calculated, can hide a weak charge-density wave. For the sums over the Fermi surface, the phonons and their coupling were interpolated onto a much denser mesh.", "Our own script gets the gap at 0 K, which is Δ and not 2Δ, from the isotropic transition by Mitrović's fit, the coherence length from that gap, and the penetration depth from λ and the plasma energy, as means over directions for a crystal without defects.", "It's in PBEsol since we don't run r²SCAN's linear response with spin–orbit coupling.", "The remaining notes are on the crystal's structure and ground state.", "r²SCAN puts grey tin, the reference for Sn, about 0.1 eV per atom too far below white tin, the metal (against the real difference in Mehl et al., arXiv:2010.07168). So a metal's formation energy can be about 0.1 eV too high for each Sn atom, as our fit to measured intermetallics also finds, with a wide scatter. That changes its energy above the hull only where elemental Sn is a competing phase."], "caution": "Some of these results are doubtful; see the notes after them.", "structure": {"cell": {"a": 3.987, "c": 35.571}, "sites": [["Sn", "6c", 0, 0, 0.1334], ["Sn", "6c", 0, 0, 0.2898], ["P", "3a", 0, 0, 0], ["P", "6c", 0, 0, 0.4289]], "relaxed_in": "r²SCAN", "starting_structure": "a calculated one from the Materials Project"}, "values": {"electron_phonon_coupling_lambda": 0.43, "lambda_by_the_element_that_moves": {"Sn": 0.2, "P": 0.23}, "three_lowest_branches_share_of_lambda_percent": 11, "most_strongly_coupled_share_of_the_zone_that_gives_half_of_lambda_percent": 37, "superconducting_temperature_K": 0.48, "superconducting_temperature_at_other_mu_star_K": {"0.10": 1.0, "0.16": 0.18}, "superconducting_temperature_anisotropic_K": 0.49, "superconducting_temperature_by_mcmillans_formula_K": 0.58, "superconducting_temperature_by_allen_and_dynes_formula_K": 0.59, "superconducting_gap_meV": 0.073, "london_penetration_depth_nm": 47, "coherence_length_nm": 1800, "sommerfeld_coefficient_with_phonon_enhancement_mJ_per_K2_per_mol_of_formula_units": 6.7, "states_of_both_spins_at_fermi_level_per_eV_per_atom": 0.29, "plasma_energy_eV": 5.0, "root_mean_square_fermi_speed_1e6_m_per_s": 0.87, "coupling_weighted_logarithmic_mean_phonon_energy_meV": 17, "coupling_weighted_root_mean_square_phonon_energy_meV": 21, "lambda_times_mean_square_phonon_energy_meV2": 190, "phonon_energy_below_which_half_of_lambda_lies_meV": 22, "highest_phonon_energy_meV": 31}, "ground_state": {"method": "r²SCAN", "program": "dft", "energy_above_hull_meV_per_atom": 35, "magnetic_order": "none"}, "notes_on_the_results": {"notes": ["The values aren't for the structure given, but for the one to which it relaxes again in PBEsol without spin–orbit coupling, where its volume is 3.0% smaller.", "The anisotropic transition temperature is from equations that let the gap vary over the Fermi surface, and follow the density of states away from the Fermi level. At a quarter of that temperature, the middle 90% of the states at the Fermi level have gaps of 0.047 to 0.090 meV, a spread of 59% of their mean. With a transition under 1 K, that spread is unsure, and isn't among the values.", "With an eighth of the points on the mesh for the Fermi surface, λ comes out 1% lower, and the transition within 0.1 K. The full mesh's density of states is within 3% of the converged one. The phonons' own mesh wasn't refined. At q = (0, 0, 1.5) and q = (0.5, 0, 0.5) in the reciprocal axes of the cell that is given, where a distortion would double the primitive cell, the phonons are merely interpolated, so an instability there could be missed."]}, "run_times": {"this_property": ["PBEsol single point (7 atoms, 100 k-points): 3 s on 4 vCPUs (AMD EPYC).", "PBEsol relaxation (7 atoms, 338 k-points, 7 steps): 8 s on 4 vCPUs (AMD EPYC).", "PBEsol relaxation (7 atoms, 675 k-points, 5 steps): 8 s on 16 vCPUs (Intel Xeon).", "PBEsol+SOC DFPT electron–phonon coupling with its ground state, Boltzmann resistivity and Eliashberg equations (7 atoms, 128 k-points, 16-point q-mesh, 3,456-point fine k- and q-mesh): 25 min on 60 vCPUs (Intel Xeon).", "Together these used 25 vCPU-hours."]}}